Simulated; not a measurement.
{"formula": "Hf2NbZn6", "space_group": "P6/mmm", "property": "orbital make-up of the electronic states", "method": {"name": "r²SCAN, with Löwdin's projections of the states", "program": "our DFT code", "known_error": "In our tests on 61 crystals, our DFT code and VASP agreed within 0.05 eV on a centre and 1 point on a share nine times in ten, but another choice of orbitals often changes a share by 10 to 60% of itself, and typically moves a centre by 0.1 eV, or by 0.3 for an early metal's d and 0.7 for a metal's p."}, "notes": ["Our DFT code projects the states on free atoms' orbitals, made orthogonal by Löwdin's method, and our own script averages over energy, so counts and shares are approximate.", "A shell's centre is the mean energy of the middle 80% of its filled states, over all its element's atoms, and its marks are the means around their 10% and 90% points. Its count includes its share of the bonds, so a formally empty shell has one too.", "In our tests against measurement (in arXiv:1505.05245 and arXiv:2007.11150), r²SCAN put the d states of Zn and Cd 1.6 to 3.2 eV too high.", "Energies are from the Fermi level, and states are counted down to −17 eV. A shell may have gaps between its marks, so its centre is a mean and needn't be a level. Weight in a distant band can pull a mark far out, and the centre too.", "Densities of states are of both spins, and are converged to about 5%, except beside narrow peaks and in dips. Those at the Fermi level are averaged over about 0.1 eV, so beside a steep edge they take in its tail.", "The rest of the states lies in shells that aren't named, such as most elements' outer s, or in no orbital, as between the atoms. Most metals' empty p shells aren't projected on, so their neighbours' counts and shares take in part of that weight.", "These states are calculated without spin–orbit coupling, which would split Hf 5d."], "structure": {"cell": {"a": 7.366, "c": 3.075}, "sites": [["Hf", "2c", "1/3", "2/3", 0], ["Nb", "1a", 0, 0, 0], ["Zn", "6k", 0.3309, 0, 0.5]], "relaxed_in": "r²SCAN", "starting_structure": "a calculated one from the Alexandria database"}, "values": {"filled_shells": {"Hf 5d": {"electrons_per_atom": 3.7, "centre_eV": -2.04, "lower_mark_eV": -6.1, "upper_mark_eV": -0.2}, "Nb 4d": {"electrons_per_atom": 4.9, "centre_eV": -1.79, "lower_mark_eV": -5.4, "upper_mark_eV": -0.4}, "Zn 3d": {"electrons_per_atom": 9.9, "centre_eV": -7.31, "lower_mark_eV": -7.8, "upper_mark_eV": -6.8}}, "states_at_the_fermi_level_per_eV_per_atom": 0.58, "mean_states_per_eV_per_atom_in_ranges_from_the_fermi_level": {"−1.5 to 0 eV": 0.65, "−0.3 to 0 eV": 0.68, "0 to 0.3 eV": 0.43, "0 to 1.5 eV": 0.43}, "shares_at_the_fermi_level_percent": {"Hf 5d": 57, "Nb 4d": 22, "Zn 3d": 3, "the rest": 18}, "states_at_the_fermi_level_per_eV_per_atom_of_its_element": {"Hf 5d": 1.49, "Nb 4d": 1.17, "Zn 3d": 0.023}}, "ground_state": {"method": "r²SCAN", "program": "our DFT code", "energy_above_hull_meV_per_atom": 58, "magnetic_order": "none"}, "notes_on_the_results": {"notes": ["Within 1.5 eV of the Fermi level the density of states, per eV and atom and averaged over about 0.1 eV, is highest (0.91) at −0.70 eV. It stays above half of that from −2.08 to +0.13 eV, which reaches beyond those 1.5 eV. Within 1.5 eV of the Fermi level it is lowest (0.27) at +0.75 eV."]}, "run_times": {"this_property": ["Our DFT code, r²SCAN single point with density of states (9 atoms, 432 k-points, 2,541-point k-mesh for the density of states): 13 s on 16 vCPUs (AMD EPYC)."]}}